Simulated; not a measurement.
{"film": "amorphous In–Ga–Zn oxide (In:Ga:Zn = 10:1:1)", "defect": "an oxygen vacancy", "method": "Plane-wave PAW DFT in VASP 6.6.1, with the potentials In_d, Ga_d_GW, Zn, O and H, at 450 eV, in a periodic amorphous cell of about 72 metal atoms, made self-consistent at the one k-point (¼, ¼, ¼). Each run begins with a rough one in PBEsol, which in a charged cell gives a BRMIX warning, as it starts from neutral atoms. Every run is a single point at a structure that r²SCAN relaxed in our DFT code, in a cell that a learned potential had quenched. A defect's structure is a minimum from a search about one site. It needn't be the lowest there, nor its charge the stable one. The cell has one defect for about 100 O, and a uniform background cancels any charge. Its O are matched to the perfect film's by the least movement, which also names any vacant site, and a distance from the defect is from the nearest of that site and its H. The O K edge is the absorption of X-rays by one O's 1s electron, in the dipole approximation, as the mean of three polarisations. The cell is made self-consistent, without spin, with a whole 1s electron or half of one taken from that O and from the cell, in the meta-GGA r²SCAN or LAK. With that density held, the empty levels are found at four special k-points. A line's energy is its level, plus the cost in total energy of the whole hole in the same functional, plus one constant for each method, which puts crystalline ZnO's highest peak at 537.6 eV, the median of seven published spectra, which span 1.1 eV. Lines are Gaussians, 1 eV wide at half height, and there are no vibrations or excitations of a second electron. Everything is for 528 to 548 eV. The edge is where the cross-section first reaches 0.25 Mb, the mean energy is weighted by it, and a peak is a maximum that stands out by 3% of the highest. An initial-state shift is the depth of r²SCAN's 1s level with no hole, less the mean in the perfect cell. For that, the levels of the half of the atoms that lie furthest from the defect are aligned with the perfect cell's. The O is the hydroxyl's, or at a vacancy the one within 4 Å whose level the vacancy changes most, up or down. It's compared with the O at the same site of the perfect film. A film's spectrum would be the mean over all its O. The initial-state shifts aren't corrected for the charged defect's periodic images or background. In, Ga and Zn count as bonded to O within 2.65, 2.35 and 2.5 Å, and to H within 2.45, 2.2 and 2.25, and H to O within 1.3.", "film's_making": "The film is modelled by 7 cubic, periodic and stoichiometric cells of 177 atoms, with no surface and no hydrogen of their own. A learned potential cooled each from a melt, at 30 K/ps from 1,900 to 700 K, at no pressure. Most compositions were cooled more slowly, but those like this one then tend to crystallise. 1 more of this film's cells was dropped for beginning to crystallise. r²SCAN relaxed the cells to zero pressure, though a cube keeps a shear stress of about 1 GPa, and aged them: it put a vacancy (neutral, and +2) or a proton at each O, or a hydride beside each metal atom, relaxed, undid that and relaxed again, and kept any form that was over 0.04 eV lower with no O–O or metal–metal bond. A wider search can still find lower ones. A sputtered or ALD film isn't made so, and its structure may differ.", "known_errors": "At three sites in r²SCAN with a whole hole, a 3×3×3 mesh in place of the four k-points changed the cross-section by 1% on average, and moved the edge and peaks by at most 0.1 eV, though a faint peak can come or go. No larger cell was tried, and no second code has repeated a spectrum.", "lab_check": "Six measured peaks of crystalline β-Ga₂O₃, In₂O₃ and Mg(OH)₂ were compared with our nearest ones. On the scale that we had fixed beforehand, from the highest peaks of ZnO and MgO, r²SCAN's with a whole hole were 1.0 eV off on average, or 30% of the peaks' spacing, which misses our bar of 15%. That matched different peaks of MgO, so after seeing the spectra we set the scale here on ZnO alone. On it the miss is 0.5 eV (15%) with a whole hole in either functional, which is no fresh test. Half a hole does as well on the oxides, but gives no separate first peak in the hydroxide. The heights weren't checked, and we found no measured spectrum of a film like these or of a defect.", "series": "O K edges: oxygen vacancies in amorphous In–Ga–Zn oxide (In:Ga:Zn = 10:1:1)", "cell": {"name": "cell 1, site 161", "atoms_with_no_defect": "In60 Ga6 Zn6 O105", "side_Å": 13.34, "film's_density_g/cm³": 6.57}, "charge": "+2", "metals_about_the_vacant_site_in_the_perfect_film": "In4", "atoms_within_4_Å_of_the_defect_or_described_below,_by_their_numbers_in_this_cell,_xyz_in_Å": "the vacant site: 0.00 0.00 0.00; In 7: 1.10 1.11 1.60; O 157: -0.89 -0.18 -2.06; O 160: -1.34 0.64 1.97; O 134: 0.20 2.49 0.25; In 27: -1.27 -1.42 1.63; O 173: -0.01 -2.56 0.11; In 32: -0.98 1.81 -1.53; In 35: 0.49 -1.80 -1.87; O 164: 2.55 -0.44 1.47; O 113: -2.74 -1.84 0.23; O 114: 2.03 -0.61 -2.54; O 172: 0.75 2.43 -2.69; In 4: -3.13 1.56 1.26; O 109: -2.80 2.39 -0.72; In 52: 2.58 1.40 -2.55; O 110: 0.71 1.36 3.61; O 72: -0.16 -2.54 2.99", "O": "atom 160", "is": "the most changed O within 4 Å", "neighbours_(and_how_many_O_each_metal_has)": "In at 2.09 Å (5 O), In at 2.15 Å (5 O), In at 2.31 Å (5 O), In at 2.51 Å (5 O)", "from_the_defect_Å": 2.47, "in_the_perfect_film": "In at 2.06 Å (5 O), In at 2.10 Å (6 O), In at 2.11 Å (5 O)", "moved_from_there_Å": 0.37, "initial-state_shift_in_r²SCAN_eV": 0.72, "of_which_the_change_from_the_perfect_film_eV": 0.98, "absorption_in_the_perfect_film": {"cross-section_in_Mb_at_every_0.5_eV_from_528_eV": {"r²SCAN, whole hole": "0.00 0.00 0.00 0.00 0.01 0.03 0.09 0.25 0.52 0.84 1.02 0.84 0.65 0.68 0.69 0.63 0.64 0.69 0.73 0.76 0.80 0.74 0.65 0.59 0.53 0.46 0.38 0.31 0.27 0.25 0.26 0.30 0.32 0.33 0.34 0.34 0.35 0.35 0.36 0.38 0.43", "r²SCAN, half a hole": "0.00 0.00 0.00 0.01 0.03 0.07 0.15 0.29 0.49 0.78 0.96 0.83 0.74 0.79 0.78 0.76 0.79 0.80 0.83 0.95 0.98 0.93 0.85 0.78 0.70 0.59 0.47 0.39 0.32 0.31 0.34 0.35 0.36 0.39 0.39 0.39 0.38 0.37 0.39 0.43 0.47", "LAK, whole hole": "0.00 0.00 0.00 0.00 0.01 0.03 0.10 0.27 0.54 0.84 0.98 0.81 0.67 0.69 0.67 0.60 0.62 0.68 0.70 0.72 0.77 0.71 0.62 0.56 0.51 0.45 0.38 0.31 0.27 0.25 0.27 0.30 0.31 0.31 0.32 0.33 0.34 0.34 0.35 0.38 0.44"}, "peaks_in_eV_(and_Mb)": {"r²SCAN, whole hole": "533.0 (1.02), 534.8 (0.70), 538.0 (0.80)", "r²SCAN, half a hole": "533.0 (0.96), 534.7 (0.80), 537.8 (0.99)", "LAK, whole hole": "532.9 (0.98), 534.6 (0.70), 538.0 (0.77)"}, "edge_eV": {"r²SCAN, whole hole": 531.49, "r²SCAN, half a hole": 531.38, "LAK, whole hole": 531.46}, "mean_energy_eV": {"r²SCAN, whole hole": 538.24, "r²SCAN, half a hole": 538.37, "LAK, whole hole": 538.21}}, "absorption_with_the_defect": {"cross-section_in_Mb_at_every_0.5_eV_from_528_eV": {"r²SCAN, whole hole": "0.00 0.00 0.00 0.00 0.02 0.09 0.17 0.39 0.77 1.04 1.13 1.07 0.79 0.62 0.60 0.63 0.62 0.60 0.63 0.64 0.59 0.52 0.49 0.45 0.39 0.35 0.32 0.32 0.30 0.29 0.27 0.28 0.34 0.40 0.47 0.51 0.46 0.40 0.39 0.38 0.37", "r²SCAN, half a hole": "0.00 0.00 0.00 0.01 0.05 0.13 0.24 0.46 0.75 0.98 1.19 1.20 0.98 0.84 0.84 0.82 0.75 0.74 0.77 0.79 0.76 0.71 0.63 0.54 0.48 0.44 0.41 0.38 0.35 0.32 0.31 0.34 0.40 0.46 0.54 0.54 0.48 0.44 0.42 0.41 0.39", "LAK, whole hole": "0.00 0.00 0.00 0.01 0.04 0.11 0.19 0.42 0.80 1.01 1.09 1.02 0.77 0.62 0.61 0.62 0.59 0.56 0.59 0.60 0.55 0.49 0.48 0.44 0.38 0.33 0.32 0.32 0.31 0.29 0.28 0.29 0.34 0.40 0.46 0.48 0.43 0.38 0.37 0.37 0.37"}, "peaks_in_eV_(and_Mb)": {"r²SCAN, whole hole": "533.1 (1.14), 535.6 (0.63), 537.3 (0.65), 545.5 (0.51)", "r²SCAN, half a hole": "533.2 (1.24), 537.4 (0.79), 545.3 (0.56)", "LAK, whole hole": "533.1 (1.10), 537.3 (0.60), 545.4 (0.48)"}, "edge_eV": {"r²SCAN, whole hole": 531.24, "r²SCAN, half a hole": 531.02, "LAK, whole hole": 531.18}, "mean_energy_eV": {"r²SCAN, whole hole": 538.07, "r²SCAN, half a hole": 538.03, "LAK, whole hole": 538.02}}, "change_from_the_perfect_film_eV": {"edge": {"r²SCAN, whole hole": -0.26, "r²SCAN, half a hole": -0.36, "LAK, whole hole": -0.27}, "mean energy": {"r²SCAN, whole hole": -0.17, "r²SCAN, half a hole": -0.34, "LAK, whole hole": -0.19}}, "run_times": ["r²SCAN ground state, with core levels and field gradients, in VASP, 2 runs (176 to 177 atoms): 673 to 693 s each on 16 vCPUs (AMD EPYC).", "r²SCAN single point with a core hole, and its absorption at that density, in VASP, 2 runs (176 to 177 atoms): 2,280 to 3,555 s each on 16 vCPUs (Intel Xeon).", "r²SCAN single point with half a core hole, and its absorption at that density, in VASP, 2 runs (176 to 177 atoms): 2,030 to 2,345 s each on 16 vCPUs (AMD EPYC, Intel Xeon).", "LAK single point with a core hole, and its absorption at that density, in VASP, 2 runs (176 to 177 atoms): 2,367 to 3,040 s each on 16 vCPUs (AMD EPYC).", "LAK ground state, with core levels and field gradients, in VASP, 2 runs (176 to 177 atoms): 907 to 1,068 s each on 16 vCPUs (AMD EPYC, Intel Xeon)."]}